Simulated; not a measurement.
{"formula": "V2Ni9Rh", "space_group": "P4/mmm", "property": "relaxed structure and formation energy", "method": {"name": "r²SCAN", "program": "dft", "known_error": "On magnetic metals in our tests, it missed measured formation enthalpies by 0.08 eV per atom and volumes by 2% on average. Its competing phases and elements may have used any of our builds. Put on one zero, their energies agreed within 0.13 meV per atom in nine of ten, but about one magnetic run in fifty ended in another state."}, "notes": ["A learned potential took the relaxation's first steps, and DFT finished it. No distortion of lower symmetry was looked for, except any that an order of spins or orbitals brings, so the crystal may be unstable against one.", "The hull is built from a list of measured and predicted phases of these elements, in the same method. Most of those were relaxed by a learned potential and then loosely by DFT, which in a few left the potential's cell as it was.", "In our tests the cohesive energies of 22 transition metals missed by 0.4 eV per atom on average, and a compound carries its elements' errors in proportion.", "The states at the Fermi level are averaged over about 0.1 eV.", "A label such as Ni1 counts that element's sites, in the structure's order.", "The formation energy is relative to bcc V, ferromagnetic fcc Ni and fcc Rh.", "Our list of phases has no other structure of this formula, so none was compared."], "caution": "Some of these results are doubtful; see the notes after them.", "structure": {"cell": {"a": 3.547, "c": 10.536}, "sites": [["V", "2g", 0, 0, 0.3297], ["Ni", "1c", 0.5, 0.5, 0], ["Ni", "2e", 0, 0.5, 0.5], ["Ni", "2h", 0.5, 0.5, 0.3375], ["Ni", "4i", 0, 0.5, 0.1758], ["Rh", "1a", 0, 0, 0]], "relaxed_in": "r²SCAN", "before_relaxation": {"source": "a calculated one from the Alexandria database", "space_group": "P4/mmm", "cell": {"a": 3.583, "c": 10.69}, "sites": [["V", "2g", 0, 0, 0.3294], ["Ni", "1c", 0.5, 0.5, 0], ["Ni", "2e", 0, 0.5, 0.5], ["Ni", "2h", 0.5, 0.5, 0.3379], ["Ni", "4i", 0, 0.5, 0.1757], ["Rh", "1a", 0, 0, 0]]}}, "values": {"formation_energy_eV_per_atom": -0.095, "energy_above_hull_meV_per_atom": 76, "cohesive_energy_eV_per_atom": 4.82, "band_gap_eV": 0.0, "states_at_fermi_level_per_eV_per_atom": 0.65, "unenhanced_sommerfeld_coefficient_mJ_per_K2_per_mol_of_atoms": 1.54, "density_g_per_cm3": 9.18, "volume_Å3_per_atom": 11.05, "magnetic_order": "antiferromagnetic", "kind_of_order_is_decided_in_this_method": false, "net_moment_μB_per_formula_unit": 0.0, "dimensions_of_bonding": 3, "is_polar": false, "nearest_neighbours_Å": {"V–Ni": 2.4, "Ni–Ni": 2.46, "Ni–Rh": 2.51}, "neighbours": {"V": "12 Ni (4 at 2.40, 4 at 2.51 and 4 at 2.52 Å) [cuboctahedron]", "Ni1": "4 Rh at 2.51 Å and 8 Ni at 2.56 Å [cuboctahedron]", "Ni2": "8 Ni (4 at 2.46 and 4 at 2.51 Å) and 4 V at 2.52 Å [cuboctahedron]", "Ni3": "8 Ni at 2.46 Å and 4 V at 2.51 Å [cuboctahedron]", "Ni4": "2 V at 2.40 Å, 8 Ni (2 at 2.46, 4 at 2.51 and 2 at 2.56 Å) and 2 Rh at 2.56 Å [cuboctahedron]", "Rh": "12 Ni (4 at 2.51 and 8 at 2.56 Å) [cuboctahedron]"}, "shortest_distances_of_other_pairs_Å": {"V–Rh": 3.47, "V–V": 3.55, "Rh–Rh": 3.55}, "lowest_mixture_of_other_formulas": [{"formula": "VNi3", "space_group": "I4/mmm", "share_of_atoms": 0.556, "formation_energy_eV_per_atom": -0.223, "structure_is_from": "the Materials Project"}, {"formula": "Ni", "share_of_atoms": 0.333}, {"formula": "VRh3", "space_group": "P6_3/mmc", "share_of_atoms": 0.111, "formation_energy_eV_per_atom": -0.424, "structure_is_from": "the Materials Project"}], "energy_above_that_mixture_meV_per_atom": 76}, "notes_on_the_results": {"notes": ["The VRh₃ in the mixture lies 9 meV per atom below a measured form, which is in space group Pm-3m (COD 1523066).", "The magnetic order is undecided, since the lowest states are too close to rank with confidence. DFT often gives a metal weak moments that the real one lacks, so this one's may not be real."]}, "run_times": {"relaxation_and_ground_state": ["The learned potential PET-OMat, first guess at the structure, which DFT may not use (12 atoms): 7 s on 4 vCPUs (Intel Xeon).", "r²SCAN single point, 12 runs (12 atoms): from 12 s (324 k-points, light settings) to 73 s (324 k-points, spin-polarised, light settings) on 4 vCPUs (Intel Xeon), summing to 7.4 min.", "r²SCAN single point, 14 runs (spin-polarised): from 20 s (24 atoms, 200 k-points, light settings) to 1.9 min (24 atoms, 400 k-points) on 16 vCPUs, summing to 10 min.", "r²SCAN relaxation, 4 runs: from 11 s (12 atoms, 288 k-points, spin-polarised, 5 steps) to 3.2 min (24 atoms, 400 k-points, spin-polarised, 4 steps) on 16 vCPUs, summing to 3.8 min.", "r²SCAN single point, 2 runs (24 atoms, 192 k-points, spin-polarised, light settings): 74 s to 3.2 min each on 16 vCPUs.", "r²SCAN single point with band energies (24 atoms, 400 k-points, bands at 166 k-points, spin-polarised): 3.1 min on 16 vCPUs (Intel Xeon).", "Together these used 6.2 vCPU-hours."]}}